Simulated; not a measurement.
{"step": "RuH2* + H* → RuH* + H2*", "face": "Ru(0001)", "about": "Part of a network of reactions for the thermal atomic layer deposition of Ru on itself. The slab was cut from the crystal at rev-vdW-DF2's lattice (a = 2.711, c = 4.276 Å), and is 6.4 Å thick, with its lowest 50% of atoms held. In rev-vdW-DF2's tests of this slab with Cl, CO and an adatom, a finer k-mesh than the energies' moved an energy of adsorption by up to 0.01 eV (0.5%), a wider cell (where the site was the same) by 0.01 eV (0.6%), and more held layers by 0.07 eV (3.3%), where the percentages are of those energies' mean size.", "method": "Plane-wave PAW DFT in our DFT code. rev-vdW-DF2 made the structures and vibrations, from starts that learned potentials proposed, and r²SCAN+rVV10, optB88-vdW and RPBE are single points on those structures. optB88-vdW is close kin to rev-vdW-DF2, so their agreement shows little, and RPBE has no dispersion, so it binds large fragments too weakly. A star marks what is adsorbed. Each fragment is alone in its cell on a clean face, where a film that grows is crowded and rough. Energies are electronic, with no zero-point energy unless they say so. The slab is Ru64, with its lowest 32 atoms held, in a cell of 1.02 nm² by 22.5 Å, with a dipole correction. Its k-mesh is 2×2 shifted for structures and 3×3 shifted for energies, which are extrapolated from a Gaussian smearing of 0.2 eV. Each energy had a search for lower electronic states. rev-vdW-DF2's also tested for a magnet, and the other methods have spin only where it found one. Wavenumbers are with the slab held still, so by the reduced mass the stretch of a bond to one of its atoms is too low, by up to about half where that atom is much the lighter. Reactants and products are each at their lowest found, and apart, from runs that aren't among those timed here. For a metal complex that any cycle doses, a whole silane, H2, O2, O3 and N2O, that is only among the forms in which it lands from the gas. Atoms count as bonded within 1.22 times the sum of their covalent radii plus 0.1 Å, and hollows of different stacking aren't told apart.", "search": "The learned potential PET-MAD began 36 scans and 80 guesses with the bonds half made, and refined the lowest, which it also tried at 24 other places. Another learned potential climbed from 32 copies of the lowest tops. DFT tried 1 of the lowest paths, and a lower one may exist. Moves between sites and conformers are taken to be faster than the step. One calculator jumped between all these structures, which is the likely cause of any warning on its trajectory's energy.", "known_errors": ["Against 15 barriers of small molecules on Ru, Rh, Ir and NiAl, derived from measurements (three are those of functionals that match molecular beams, one of them RPBE), the mean absolute error was 0.41 eV (46% of the mean size) in rev-vdW-DF2, 0.50 (55%) in r²SCAN+rVV10, 0.35 (39%) in optB88-vdW and 0.16 (18%) in RPBE. On average rev-vdW-DF2 put the 7 from the gas 0.56 eV (77%) too low, the 5 splittings on the surface 0.29 eV (31%) too low and the 3 recombinations 0.28 eV (22%) too high. In rev-vdW-DF2, 29 differences between them of over 0.2 eV (0.87 on average) were 58% off, and 86% had the right sign. So rev-vdW-DF2 missed our pass mark (0.2 eV and 25%, with differences under 50% off and 85% right in sign). RPBE met it. Trends between faces are barely tested. No measured case had a halogen, a precursor or a large ligand, or was on Mo or a silicide.", "In all 26 whole reactions that were checked against tabulated enthalpies (of metal halides, carbonyls and RuO₄), all four methods put the way from the gaseous precursor to the film too far uphill, by a mean 1.6 to 1.9 eV a molecule (47% to 57% of the mean size). Their spread doesn't show this error, and how it's shared among the steps is unknown.", "A random 162 steps were searched again on PET-MAD alone, about three times as hard and from another seed. In rev-vdW-DF2 its top was over 0.1 eV lower (about 14% of a typical barrier) in 24, and that much higher in 11. Only 10 of the lower ones were converged saddles that lead to the products, and those were at most 0.5 eV lower.", "As a test of the program alone, VASP made r²SCAN+rVV10 single points on the same structures for 1099 steps of smaller fragments without spin. Its barriers differed from our DFT code's by a mean 0.004 eV (0.6% of their mean size), and by at most 0.03."], "outcome": "The top is a saddle that was converged on DFT's forces, with a negative curvature along its mode. DFT relaxations from its two sides gave the structures before and after it. Those could stop at 0.05 eV/Å, so either may be a shelf and no true minimum.", "top_above_the_reactants_eV": {"rev-vdW-DF2": 1.03, "r²SCAN+rVV10": 1.11, "optB88-vdW": 1.0, "RPBE": 0.96, "range": "0.15 eV, 15% of their mean size (0.11 eV without RPBE)"}, "reaction_energy_eV": {"rev-vdW-DF2": 0.57, "r²SCAN+rVV10": 0.62, "optB88-vdW": 0.56, "RPBE": 0.51, "range": "0.11 eV, 19% of their mean size (0.06 eV without RPBE)", "signs": "agree"}, "rates": {"about": "By transition-state theory, at kT/h over the highest in free energy of the top and the two sides, with no tunnelling, diffusion or count of equivalent paths. Where two fragments meet, a constant is per site, and is to be multiplied by both coverages. The adsorbate's atoms vibrate harmonically on a rigid slab, with imaginary modes and those under 50 cm⁻¹ raised to that, which understates the entropy of what is loosely bound.", "°C": [200, 300, 400], "forward": {"rev-vdW-DF2_zero_point_change_to_the_top_eV": -0.06, "rev-vdW-DF2_prefactor_over_the_top_at_300_°C_per_s": "1.4e+14", "log10_rate_constant_per_s": {"rev-vdW-DF2": [3.7, 5.6, 7.0], "r²SCAN+rVV10": [2.8, 4.9, 6.4], "optB88-vdW": [3.9, 5.9, 7.2], "RPBE": [4.4, 6.2, 7.5], "range": [1.6, 1.3, 1.1], "range_without_RPBE": [1.1, 1.0, 0.8]}}, "backward": {"rev-vdW-DF2_zero_point_change_to_the_top_eV": -0.09, "rev-vdW-DF2_prefactor_over_the_top_at_300_°C_per_s": "2.9e+13", "log10_rate_constant_per_s": {"rev-vdW-DF2": [9.4, 10.2, 10.8], "r²SCAN+rVV10": [9.1, 9.9, 10.5], "optB88-vdW": [9.6, 10.3, 10.9], "RPBE": [9.5, 10.3, 10.8], "range": [0.5, 0.4, 0.4], "range_without_RPBE": [0.5, 0.4, 0.4]}}}, "in_rev-vdW-DF2": {"apart": {"RuH2*": "Ru to 4 Ru; H to 1 Ru (×2)", "H*": "H to 3 Ru", "RuH*": "Ru to 3 Ru; H to 1 Ru", "H2*": "H to 1 Ru (×2)"}, "along_the_path": {"before": {"eV_against_the_top_on_the_structures_mesh": -0.99, "parting_Ru1–H3_Å": 1.89, "forming_H3–H4_Å": 2.43, "bonded": "Ru to 4 Ru; H to 1 Ru (×2); H to 3 Ru"}, "top": {"eV_against_the_top_on_the_structures_mesh": 0.0, "parting_Ru1–H3_Å": 2.96, "forming_H3–H4_Å": 1.17, "bonded": "Ru to 3 Ru; H to 1 Ru (×2)"}, "after": {"eV_against_the_top_on_the_structures_mesh": -0.04, "parting_Ru1–H3_Å": 2.89, "forming_H3–H4_Å": 0.91, "bonded": "Ru to 3 Ru; H to 1 Ru (×2)"}}, "at_the_top": {"bonds_to_the_slab_Å": {"Ru1–Ru(s)": [2.34, 2.4, 2.4], "H3–Ru(s)": [1.66], "H4–Ru(s)": [1.68]}, "own_bonds_Å": {"Ru1–H2": 1.66}, "bader_charge_e": -0.23, "bader_charges_e": {"Ru1": 0.15, "H2": -0.24, "H3": -0.07, "H4": -0.06}, "work_function_eV": {"clean": 5.3, "with_it": 5.43}, "d_band_centre_of_the_bonded_atoms_when_clean_eV": -1.46, "largest_move_of_a_slab_atom_Å": 0.16, "wavenumbers_cm-1": "765i 77 95 113 203 293 305 316 399 1764 1805 1859", "structure_Å": "Ru1 0.00 0.00 1.71; H2 0.21 -0.11 3.36; H3 -2.56 1.47 1.73; H4 -3.54 2.08 1.49; Ru(s) -1.52 -0.85 0.06; Ru(s) 1.44 -0.84 0.07; Ru(s) -0.03 1.73 0.06; Ru(s) -2.75 1.59 0.09"}}, "run_times": ["a search for a fragment's poses with the learned potential PET-MAD (67 atoms): 108 s on 16 vCPUs (AMD EPYC).", "a search for a step's saddles with the learned potential PET-MAD (68 atoms): 2,438 s on 16 vCPUs (AMD EPYC).", "rev-vdW-DF2 search for a saddle and its ends in our DFT code, with the learned potential PET-MAD choosing the steps (68 atoms): 727 s on 16 vCPUs (AMD EPYC).", "rev-vdW-DF2 relaxation of a slab in our DFT code (64 atoms): 29 s on 16 vCPUs (AMD EPYC).", "rev-vdW-DF2 single point on a slab in our DFT code, with a search for lower electronic states, 3 runs (64 to 68 atoms): 16 to 426 s each on 16 vCPUs (AMD EPYC).", "r²SCAN+rVV10 single point on a slab in our DFT code, with a search for lower electronic states, 2 runs (64 to 68 atoms): 130 to 227 s each on 16 vCPUs (AMD EPYC).", "optB88-vdW single point on a slab in our DFT code, with a search for lower electronic states, 2 runs (64 to 68 atoms): 32 to 63 s each on 16 vCPUs (AMD EPYC).", "RPBE single point on a slab in our DFT code, with a search for lower electronic states, 2 runs (64 to 68 atoms): 24 to 45 s each on 16 vCPUs (AMD EPYC).", "searches for saddles and their ends with a learned potential, and not DFT (68 atoms): 29 s on one shared H100.", "rev-vdW-DF2 force constants of an adsorbate by finite differences in our DFT code (68 atoms): 405 s on 16 vCPUs (AMD EPYC)."]}